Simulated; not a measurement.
{"formula": "KCuTe", "space_group": "P-6m2", "property": "spin–orbit splittings at the band edges", "method": {"name": "r²SCAN with spin–orbit coupling", "program": "dft", "known_error": "In our tests on 11 semiconductors with no atom heavier than tellurium, r²SCAN's split-off energies were typically 5% under the measured ones (in Carrier and Wei, arXiv:cond-mat/0403409), while its gaps are usually too narrow, and its spin splittings have had only one test against measurement (Sakano et al., arXiv:1205.3005)."}, "notes": ["The bands, and so the gap, were made self-consistent with spin–orbit coupling, with no atom moved.", "The remaining notes are on the crystal's structure and ground state.", "r²SCAN+rVV10 puts Cu's and Ag's filled d levels too high, so such a compound's gap is typically 0.6 to 1.1 eV too narrow, and can close.", "With spin–orbit coupling a gap in r²SCAN+rVV10 is usually too narrow, so it needn't be nearer the real one than the gap without."], "structure": {"cell": {"a": 4.411, "c": 5.008}, "sites": [["K", "1a", 0, 0, 0], ["Cu", "1d", "1/3", "2/3", 0.5], ["Te", "1f", "2/3", "1/3", 0.5]], "relaxed_in": "r²SCAN+rVV10", "starting_structure": "a calculated one from the Alexandria database"}, "values": {"r²SCAN_gap_without_the_coupling_eV": 1.01, "r²SCAN_gap_with_the_coupling_eV": 0.89, "valence_top_at": "A", "conduction_bottom_at": "Γ", "valence_spin_splitting_meV": 0, "valence_spin_splitting_coefficient_α_eV_Å": "under 0.05", "conduction_spin_splitting_meV": 0, "conduction_spin_splitting_coefficient_α_eV_Å": "under 0.05"}, "ground_state": {"method": "r²SCAN+rVV10", "program": "dft", "energy_above_hull_meV_per_atom": 10, "magnetic_order": "none"}, "notes_on_the_results": {"notes": ["Without the coupling, neither edge is a threefold level that lies clear of the other bands, so no split-off energy is given.", "Spins at the valence edge: the band's two branches lie within 1 meV of each other. Near A they have no splitting that is linear in k, or one with a coefficient under 0.05 eV Å. The fit gives about 0.015, which is too small to be resolved here.", "Spins at the conduction edge: the band's two branches lie within 1 meV of each other. Near Γ they have no splitting that is linear in k, or one with a coefficient under 0.05 eV Å.", "The remaining notes are on the crystal's structure and ground state.", "Another structure of this formula, a measured one (COD 7221373) in space group P6_3/mmc, lies 8 meV per atom below the crystal."]}, "run_times": {"this_property": ["r²SCAN single point, 2 runs (3 atoms): 6 s (5×5×5 k-mesh) and 10 s (648 k-points) on 4 vCPUs (Intel Xeon).", "r²SCAN single point with band energies, 2 runs (3 atoms, 5×5×5 k-mesh): 5 s (bands at 6 k-points) and 10 s (bands at 78 k-points) on 4 vCPUs (Intel Xeon).", "r²SCAN+SOC single point with band energies (3 atoms, 5×5×5 k-mesh, with a search for the band edges over many further k-points): 22 s on 4 vCPUs (Intel Xeon).", "Together these used 3.5 vCPU-minutes."]}}